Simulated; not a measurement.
{"formula": "Ba3V2O8", "space_group": "R-3m", "property": "the optical frequencies, with the atoms that move in each", "method": {"name": "lattice dynamics at Γ, starting from the crystal as relaxed in HSEsol", "program": "our DFT code", "run_in": "HSEsol", "as_run": ["Our DFT code calculated the vibrations at Γ by perturbation theory in HSEsol, for the relaxed crystal. The force constants come from a coarser k-mesh than usual, and are corrected by the change that r²SCAN shows between the two."], "in_general": "The harmonic frequencies at the zone centre of the primitive cell are calculated in the ground state's own method and magnetic order, for a metal or an insulator. They leave out the longitudinal shift, anharmonicity and the rest of the zone, so they can't show that a crystal is stable. Against 15 or more crystals' measurements, r²SCAN's and HSE06's highest frequency was typically 2 or 3% off, more if soft. Our DFT code gives the force constants, or VASP the forces on displaced atoms, from which our own scripts take them. The scripts impose the crystal's symmetry and the acoustic sum rule, and find the modes."}, "notes": ["Our DFT code calculated the vibrations at Γ by perturbation theory in HSEsol, for the relaxed crystal. The force constants come from a coarser k-mesh than usual, and are corrected by the change that r²SCAN shows between the two."], "values": {"lowest_optical_vibration_at_Γ_in_cm⁻¹": 36, "highest_vibration_at_Γ_without_the_longitudinal_shift_in_cm⁻¹": 912}, "structure": {"cell": {"a": 5.722, "c": 21.072}, "sites": [["Ba", "3a", 0, 0, 0], ["Ba", "6c", 0, 0, 0.2048], ["V", "6c", 0, 0, 0.4071], ["O", "6c", 0, 0, 0.3276], ["O", "18h", 0.1611, 0.8389, 0.5657]], "relaxed_in": "HSEsol", "starting_structure": "a measured one from the Crystallography Open Database"}, "notes_on_the_results": {"notes": ["Optical vibrations at Γ in cm⁻¹, each with the element that has the largest share of its kinetic energy: 36 (×2, 66% Ba), 93 (100% O), 104 (×2, 98% Ba), 104 (×2, 52% Ba), 110 (93% Ba), 116 (100% O), 130 (×2, 59% O), 140 (99% Ba), 167 (36% Ba), 170 (×2, 77% O), 172 (×2, 98% O), 185 (50% V), 336 (×2, 99% O), 355 (×2, 90% O), 365 (×2, 82% O), 385 (79% O), 389 (×2, 79% O), 431 (91% O), 817 (×2, 64% O), 822 (×2, 63% O), 851 (72% O), 876 (64% O), 902 (100% O), 912 (95% O). In a polar crystal these are the transverse frequencies.", "Each element's frequency in cm⁻¹, if one of its atoms moved in every primitive cell, all in step, with the other atoms held, as a root mean square over sites and directions: Ba 102, V 537 and O 487. The root mean square of all the frequencies at Γ, with the three acoustic ones as zero, is 439 cm⁻¹."]}, "run_times": {"this_calculation": ["Our DFT code, HSEsol DFPT Γ-point phonons with their ground state (13 atoms, 25 k-points): 6.5 min on 16 vCPUs (AMD EPYC).", "Our DFT code, r²SCAN DFPT Γ-point phonons with their ground state, 2 runs (13 atoms): 7 s (25 k-points) and 11 s (4×4×4 k-mesh) on 16 vCPUs (AMD EPYC).", "Together these used 1.8 vCPU-hours."]}}